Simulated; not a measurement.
{"formula": "TlTbTe2", "space_group": "R-3m", "property": "effective masses", "method": {"name": "r²SCAN+rVV10 without spin–orbit coupling or phonons, as the bare bands' conductivity masses, averaged over each edge's carriers at 300 K", "program": "Our DFT code and BoltzTraP2 26.3.1", "known_error": "We have no test with 4f electrons in the core, and in our tests against HSE06 with spin–orbit coupling, r²SCAN's mean masses were 8% off for the electrons of 12 semiconductors and 13% off for the holes of nine, which were mostly too light."}, "notes": ["A carrier's mass is the harmonic mean over directions.", "The distance to the next band is the least at one k-point, among the states within 0.1 eV of the edge.", "Spin–orbit coupling on its heavy atoms can change the masses markedly.", "Real 4f levels, which are left out, can lie within the gap, and then take the place of a band edge.", "Coordinates of k are in the reciprocal axes of the conventional cell.", "The remaining notes are on the crystal's structure and ground state.", "Tb is calculated as trivalent, with its 4f electrons held in the core, so their moment and levels are left out. Its PAW file is pslibrary's, regenerated with an added f projector that was set by agreement with VASP.", "Without spin–orbit coupling, a narrow gap in r²SCAN+rVV10 of a compound of Sb, Te, Hg or Tl can be too wide as well as too narrow.", "With spin–orbit coupling a gap in r²SCAN+rVV10 is usually too narrow, so it needn't be nearer the real one than the gap without.", "The ground state's values with spin–orbit coupling are our DFT code's without it, plus the changes that VASP finds in r²SCAN, since our DFT code can't add it with our PAW files that hold 4f electrons in the core."], "caution": "The crystal's structure or ground state is in some doubt; see the notes after the results.", "values": {"electron_mass_mₑ": 0.56, "electron_masses_by_direction_mₑ": {"in the ab plane": 0.39, "along c": 5.2}, "electron_density_of_states_mass_mₑ": 2.8, "effective_density_of_conduction_states_at_300_K_per_cm3": 1.2e+20, "conduction_bottom_at": "zone-boundary point k = (0, 0.5, 1)", "distance_to_the_next_conduction_band_eV": 0.59, "hole_mass_mₑ": 0.22, "hole_masses_by_direction_mₑ": {"in the ab plane": 0.26, "along c": 0.16}, "hole_density_of_states_mass_mₑ": 0.21, "effective_density_of_valence_states_at_300_K_per_cm3": 2.5e+18, "valence_top_at": "zone-boundary point k = (0, 0, 1.5)", "distance_to_the_next_valence_band_eV": 0.91}, "structure": {"cell": {"a": 4.416, "c": 24.267}, "sites": [["Tl", "3a", 0, 0, 0], ["Tb", "3b", 0, 0, 0.5], ["Te", "6c", 0, 0, 0.2388]], "relaxed_in": "r²SCAN+rVV10", "starting_structure": "a calculated one from the Materials Project"}, "ground_state": {"method": "r²SCAN+rVV10", "program": "our DFT code", "energy_above_hull_meV_per_atom": 0, "magnetic_order_without_4f_moments": "none"}, "notes_on_the_results": {"notes": ["The remaining notes are on the crystal's structure and ground state.", "The ground state's band edges weren't searched for again with spin–orbit coupling, so its gap with that may be too wide."]}, "run_times": {"this_property": ["Our DFT code, r²SCAN+rVV10 single point with band energies, 5 runs (4 atoms, 196 k-points): from 7 s (bands at 1 k-point) to 15 s (bands at 255 k-points) on 4 vCPUs (AMD EPYC), summing to 55 s.", "Our DFT code, r²SCAN+rVV10 single point with band energies, 2 runs (4 atoms, 196 k-points, bands at 320 k-points): 5 to 6 s each on 16 vCPUs (AMD EPYC).", "BoltzTraP2, band interpolation and Boltzmann transport (4 atoms, 2 bands, 713 irreducible k-points): 35 s on 4 vCPUs (AMD EPYC).", "Together these used 8.9 vCPU-minutes."]}}